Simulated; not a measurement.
{"series": "Lone atoms going under C49-TiSi₂(021)", "what_changes": "the guest", "about": "These values are gathered from the members' own records, and the series may have further members that aren't given here. A pair of members is compared in the methods that have both. The methods disagree on it if two put it in opposite orders, each by more than any stated margin, and it's otherwise too close to tell if one is within that margin. Signs are counted likewise. A percentage is null where the mean size is within the margin. Agreement between methods doesn't show that they're right.", "quantities": [{"quantity": "the shallow state's energy over that on the face, in eV", "methods_and_checks": ["Plane-wave PAW DFT in VASP 6.6.1, with its usual datasets at 450 eV. rev-vdW-DF2 made the structures, from the proposals of the learned potential PET-MAD. RPBE, BEEF-vdW and r²SCAN+rVV10 are single points on those, with all lengths scaled to each one's own lattice. The face is an ideal one, in a small cell with no other defect, and energies are electronic unless they say otherwise. The shallow zone is the first 2 to 3 Å under the face, and the deep one the next as many. The values are for one atom going under, while any others stay on the face. Our check against measurements, mostly quoted ones, had only lone atoms in pure metals, with no halogen and only two on a lattice site. It added the interstitials' zero-point energies. For the deepest H's energy against the enthalpy of solution in the bulk, in 14 cases (H), rev-vdW-DF2 was off by a mean 0.11 eV (24% of their mean size), and by 21% in the changes between them, which met our mark. The first figure is 42% in RPBE, 52% in BEEF-vdW and 23% in r²SCAN+rVV10. For the face's state against the deepest, beside the enthalpy of segregation, in 15 cases (C, S, Si and H), rev-vdW-DF2 was off by a mean 0.29 eV (23% of their mean size), and by 56% in the changes between them, which missed our mark. The first figure is 25% in RPBE, 25% in BEEF-vdW and 30% in r²SCAN+rVV10. Those on a lattice site were off by 0.70 eV (50%) and 0.75 eV (79%), against measurements that we had marked beforehand as weak. For the barriers against measured ones, most of which are of diffusion in the bulk and were set beside the inner hop's, in 15 cases (C, H, N and O), rev-vdW-DF2 was off by a mean 0.24 eV (18% of their mean size), and by 34% in the changes between them, which missed our mark. The first figure is 17% in RPBE, 19% in BEEF-vdW and 19% in r²SCAN+rVV10."], "members": [{"member": "B", "note": "The shallow state isn't the lowest that was found. A structure with one of the film's atoms moved by over 1.5 Å lies 0.55 eV lower, in rev-vdW-DF2 on the structures' mesh, and such structures weren't sought for themselves. The deep state has one of the film's atoms 1.3 Å off its site, so its energy includes that rearrangement.", "rev-vdW-DF2": 1.16, "RPBE": 1.19, "BEEF-vdW": 1.25, "r²SCAN+rVV10": 1.33}, {"member": "C", "note": "The top before the deep state may be too high, as another route couldn't be settled in DFT. Its proposed saddle didn't converge.", "rev-vdW-DF2": 0.87, "RPBE": 0.88, "BEEF-vdW": 0.96, "r²SCAN+rVV10": 1.05}, {"member": "N", "rev-vdW-DF2": 1.59, "RPBE": 1.67, "BEEF-vdW": 1.73, "r²SCAN+rVV10": 1.66}, {"member": "O", "note": "The shallow state isn't the lowest that was found. A structure with one of the film's atoms moved by over 1.5 Å lies 0.15 eV lower, in rev-vdW-DF2 on the structures' mesh, and such structures weren't sought for themselves.", "rev-vdW-DF2": 2.22, "RPBE": 2.38, "BEEF-vdW": 2.41, "r²SCAN+rVV10": 2.28}, {"member": "F", "note": "The shallow state has one of the film's atoms 1.3 Å off its site, so its energy includes that rearrangement. The shallow state isn't the lowest that was found. A structure with one of the film's atoms moved by over 1.5 Å lies 0.36 eV lower, in rev-vdW-DF2 on the structures' mesh, and such structures weren't sought for themselves. The deep state isn't the lowest that was found. A structure with one of the film's atoms moved by over 1.5 Å lies 0.45 eV lower, in rev-vdW-DF2 on the structures' mesh, and such structures weren't sought for themselves. The top before the deep state isn't on PET-MAD's lowest route, which gave none in DFT, so it may be too high. Its highest saddle lay under one of the two states.", "rev-vdW-DF2": 2.9, "RPBE": 3.12, "BEEF-vdW": 3.14, "r²SCAN+rVV10": 3.07}, {"member": "P", "note": "The shallow state has one of the film's atoms 1.3 Å off its site, so its energy includes that rearrangement. The shallow state isn't the lowest that was found. A structure with one of the film's atoms moved by over 1.5 Å lies 2.26 eV lower, in rev-vdW-DF2 on the structures' mesh, and such structures weren't sought for themselves. The deep state isn't the lowest that was found. A structure with one of the film's atoms moved by over 1.5 Å lies 3.29 eV lower, in rev-vdW-DF2 on the structures' mesh, and such structures weren't sought for themselves. The top before the deep state has a minimum on its inner side that lies 0.10 eV under that side's state, so the barrier from there is that much higher. The top before the deep state is mainly a motion of other atoms than the one that goes in, so its prefactors are rough.", "rev-vdW-DF2": 3.57, "RPBE": 3.72, "BEEF-vdW": 3.78, "r²SCAN+rVV10": 3.99}, {"member": "S", "note": "The shallow state has one of the film's atoms 1.2 Å off its site, so its energy includes that rearrangement. The shallow state isn't the lowest that was found. A structure with one of the film's atoms moved by over 1.5 Å lies 2.64 eV lower, in rev-vdW-DF2 on the structures' mesh, and such structures weren't sought for themselves. The deep state isn't the lowest that was found. A structure with one of the film's atoms moved by over 1.5 Å lies 3.66 eV lower, in rev-vdW-DF2 on the structures' mesh, and such structures weren't sought for themselves.", "rev-vdW-DF2": 4.5, "RPBE": 4.59, "BEEF-vdW": 4.78, "r²SCAN+rVV10": 4.85}, {"member": "Cl", "note": "The shallow state isn't the lowest that was found. A structure with one of the film's atoms moved by over 1.5 Å lies 2.88 eV lower, in rev-vdW-DF2 on the structures' mesh, and such structures weren't sought for themselves. The deep state isn't the lowest that was found. A structure with one of the film's atoms moved by over 1.5 Å lies 3.63 eV lower, in rev-vdW-DF2 on the structures' mesh, and such structures weren't sought for themselves.", "rev-vdW-DF2": 6.52, "RPBE": 6.66, "BEEF-vdW": 6.86, "r²SCAN+rVV10": 7.03}], "agreement": {"margin": 0.05, "all methods": {"on_each_member's_sign": {"agree": 8, "disagree": 0}, "on_each_pair's_order": {"agree": 28, "disagree": 0}}, "RPBE against rev-vdW-DF2": {"on_each_member's_sign": {"agree": 8, "disagree": 0}, "on_each_pair's_order": {"agree": 28, "disagree": 0}, "mean_difference": 0.11, "mean_absolute_difference_as_percent_of_the_mean_size": 3.8, "mean_absolute_difference_in_changes_between_members_as_percent_of_their_mean_size": 3.8}, "BEEF-vdW against rev-vdW-DF2": {"on_each_member's_sign": {"agree": 8, "disagree": 0}, "on_each_pair's_order": {"agree": 28, "disagree": 0}, "mean_difference": 0.198, "mean_absolute_difference_as_percent_of_the_mean_size": 6.8, "mean_absolute_difference_in_changes_between_members_as_percent_of_their_mean_size": 4.8}, "r²SCAN+rVV10 against rev-vdW-DF2": {"on_each_member's_sign": {"agree": 8, "disagree": 0}, "on_each_pair's_order": {"agree": 28, "disagree": 0}, "mean_difference": 0.241, "mean_absolute_difference_as_percent_of_the_mean_size": 8.3, "mean_absolute_difference_in_changes_between_members_as_percent_of_their_mean_size": 8.7}}}, {"quantity": "the deep state's energy over that on the face, in eV", "methods_and_checks": ["Plane-wave PAW DFT in VASP 6.6.1, with its usual datasets at 450 eV. rev-vdW-DF2 made the structures, from the proposals of the learned potential PET-MAD. RPBE, BEEF-vdW and r²SCAN+rVV10 are single points on those, with all lengths scaled to each one's own lattice. The face is an ideal one, in a small cell with no other defect, and energies are electronic unless they say otherwise. The shallow zone is the first 2 to 3 Å under the face, and the deep one the next as many. The values are for one atom going under, while any others stay on the face. Our check against measurements, mostly quoted ones, had only lone atoms in pure metals, with no halogen and only two on a lattice site. It added the interstitials' zero-point energies. For the deepest H's energy against the enthalpy of solution in the bulk, in 14 cases (H), rev-vdW-DF2 was off by a mean 0.11 eV (24% of their mean size), and by 21% in the changes between them, which met our mark. The first figure is 42% in RPBE, 52% in BEEF-vdW and 23% in r²SCAN+rVV10. For the face's state against the deepest, beside the enthalpy of segregation, in 15 cases (C, S, Si and H), rev-vdW-DF2 was off by a mean 0.29 eV (23% of their mean size), and by 56% in the changes between them, which missed our mark. The first figure is 25% in RPBE, 25% in BEEF-vdW and 30% in r²SCAN+rVV10. Those on a lattice site were off by 0.70 eV (50%) and 0.75 eV (79%), against measurements that we had marked beforehand as weak. For the barriers against measured ones, most of which are of diffusion in the bulk and were set beside the inner hop's, in 15 cases (C, H, N and O), rev-vdW-DF2 was off by a mean 0.24 eV (18% of their mean size), and by 34% in the changes between them, which missed our mark. The first figure is 17% in RPBE, 19% in BEEF-vdW and 19% in r²SCAN+rVV10."], "members": [{"member": "B", "note": "The shallow state isn't the lowest that was found. A structure with one of the film's atoms moved by over 1.5 Å lies 0.55 eV lower, in rev-vdW-DF2 on the structures' mesh, and such structures weren't sought for themselves. The deep state has one of the film's atoms 1.3 Å off its site, so its energy includes that rearrangement.", "rev-vdW-DF2": 1.03, "RPBE": 1.01, "BEEF-vdW": 1.02, "r²SCAN+rVV10": 1.12}, {"member": "C", "note": "The top before the deep state may be too high, as another route couldn't be settled in DFT. Its proposed saddle didn't converge.", "rev-vdW-DF2": 1.72, "RPBE": 1.76, "BEEF-vdW": 1.87, "r²SCAN+rVV10": 1.92}, {"member": "N", "rev-vdW-DF2": 2.05, "RPBE": 2.16, "BEEF-vdW": 2.24, "r²SCAN+rVV10": 2.21}, {"member": "O", "note": "The shallow state isn't the lowest that was found. A structure with one of the film's atoms moved by over 1.5 Å lies 0.15 eV lower, in rev-vdW-DF2 on the structures' mesh, and such structures weren't sought for themselves.", "rev-vdW-DF2": 2.85, "RPBE": 3.0, "BEEF-vdW": 3.07, "r²SCAN+rVV10": 3.0}, {"member": "F", "note": "The shallow state has one of the film's atoms 1.3 Å off its site, so its energy includes that rearrangement. The shallow state isn't the lowest that was found. A structure with one of the film's atoms moved by over 1.5 Å lies 0.36 eV lower, in rev-vdW-DF2 on the structures' mesh, and such structures weren't sought for themselves. The deep state isn't the lowest that was found. A structure with one of the film's atoms moved by over 1.5 Å lies 0.45 eV lower, in rev-vdW-DF2 on the structures' mesh, and such structures weren't sought for themselves. The top before the deep state isn't on PET-MAD's lowest route, which gave none in DFT, so it may be too high. Its highest saddle lay under one of the two states.", "rev-vdW-DF2": 3.95, "RPBE": 4.13, "BEEF-vdW": 4.21, "r²SCAN+rVV10": 4.14}, {"member": "P", "note": "The shallow state has one of the film's atoms 1.3 Å off its site, so its energy includes that rearrangement. The shallow state isn't the lowest that was found. A structure with one of the film's atoms moved by over 1.5 Å lies 2.26 eV lower, in rev-vdW-DF2 on the structures' mesh, and such structures weren't sought for themselves. The deep state isn't the lowest that was found. A structure with one of the film's atoms moved by over 1.5 Å lies 3.29 eV lower, in rev-vdW-DF2 on the structures' mesh, and such structures weren't sought for themselves. The top before the deep state has a minimum on its inner side that lies 0.10 eV under that side's state, so the barrier from there is that much higher. The top before the deep state is mainly a motion of other atoms than the one that goes in, so its prefactors are rough.", "rev-vdW-DF2": 5.48, "RPBE": 5.55, "BEEF-vdW": 5.71, "r²SCAN+rVV10": 6.01}, {"member": "S", "note": "The shallow state has one of the film's atoms 1.2 Å off its site, so its energy includes that rearrangement. The shallow state isn't the lowest that was found. A structure with one of the film's atoms moved by over 1.5 Å lies 2.64 eV lower, in rev-vdW-DF2 on the structures' mesh, and such structures weren't sought for themselves. The deep state isn't the lowest that was found. A structure with one of the film's atoms moved by over 1.5 Å lies 3.66 eV lower, in rev-vdW-DF2 on the structures' mesh, and such structures weren't sought for themselves.", "rev-vdW-DF2": 6.32, "RPBE": 6.42, "BEEF-vdW": 6.63, "r²SCAN+rVV10": 6.89}, {"member": "Cl", "note": "The shallow state isn't the lowest that was found. A structure with one of the film's atoms moved by over 1.5 Å lies 2.88 eV lower, in rev-vdW-DF2 on the structures' mesh, and such structures weren't sought for themselves. The deep state isn't the lowest that was found. A structure with one of the film's atoms moved by over 1.5 Å lies 3.63 eV lower, in rev-vdW-DF2 on the structures' mesh, and such structures weren't sought for themselves.", "rev-vdW-DF2": 7.51, "RPBE": 7.76, "BEEF-vdW": 8.0, "r²SCAN+rVV10": 8.22}], "agreement": {"margin": 0.05, "all methods": {"on_each_member's_sign": {"agree": 8, "disagree": 0}, "on_each_pair's_order": {"agree": 28, "disagree": 0}}, "RPBE against rev-vdW-DF2": {"on_each_member's_sign": {"agree": 8, "disagree": 0}, "on_each_pair's_order": {"agree": 28, "disagree": 0}, "mean_difference": 0.11, "mean_absolute_difference_as_percent_of_the_mean_size": 3.0, "mean_absolute_difference_in_changes_between_members_as_percent_of_their_mean_size": 3.6}, "BEEF-vdW against rev-vdW-DF2": {"on_each_member's_sign": {"agree": 8, "disagree": 0}, "on_each_pair's_order": {"agree": 28, "disagree": 0}, "mean_difference": 0.23, "mean_absolute_difference_as_percent_of_the_mean_size": 6.0, "mean_absolute_difference_in_changes_between_members_as_percent_of_their_mean_size": 5.7}, "r²SCAN+rVV10 against rev-vdW-DF2": {"on_each_member's_sign": {"agree": 8, "disagree": 0}, "on_each_pair's_order": {"agree": 28, "disagree": 0}, "mean_difference": 0.325, "mean_absolute_difference_as_percent_of_the_mean_size": 8.4, "mean_absolute_difference_in_changes_between_members_as_percent_of_their_mean_size": 9.5}}}, {"quantity": "the barrier from the face to the shallow state, in eV", "methods_and_checks": ["Plane-wave PAW DFT in VASP 6.6.1, with its usual datasets at 450 eV. rev-vdW-DF2 made the structures, from the proposals of the learned potential PET-MAD. RPBE, BEEF-vdW and r²SCAN+rVV10 are single points on those, with all lengths scaled to each one's own lattice. The face is an ideal one, in a small cell with no other defect, and energies are electronic unless they say otherwise. The shallow zone is the first 2 to 3 Å under the face, and the deep one the next as many. The values are for one atom going under, while any others stay on the face. Our check against measurements, mostly quoted ones, had only lone atoms in pure metals, with no halogen and only two on a lattice site. It added the interstitials' zero-point energies. For the deepest H's energy against the enthalpy of solution in the bulk, in 14 cases (H), rev-vdW-DF2 was off by a mean 0.11 eV (24% of their mean size), and by 21% in the changes between them, which met our mark. The first figure is 42% in RPBE, 52% in BEEF-vdW and 23% in r²SCAN+rVV10. For the face's state against the deepest, beside the enthalpy of segregation, in 15 cases (C, S, Si and H), rev-vdW-DF2 was off by a mean 0.29 eV (23% of their mean size), and by 56% in the changes between them, which missed our mark. The first figure is 25% in RPBE, 25% in BEEF-vdW and 30% in r²SCAN+rVV10. Those on a lattice site were off by 0.70 eV (50%) and 0.75 eV (79%), against measurements that we had marked beforehand as weak. For the barriers against measured ones, most of which are of diffusion in the bulk and were set beside the inner hop's, in 15 cases (C, H, N and O), rev-vdW-DF2 was off by a mean 0.24 eV (18% of their mean size), and by 34% in the changes between them, which missed our mark. The first figure is 17% in RPBE, 19% in BEEF-vdW and 19% in r²SCAN+rVV10."], "members": [{"member": "B", "note": "The shallow state isn't the lowest that was found. A structure with one of the film's atoms moved by over 1.5 Å lies 0.55 eV lower, in rev-vdW-DF2 on the structures' mesh, and such structures weren't sought for themselves. The deep state has one of the film's atoms 1.3 Å off its site, so its energy includes that rearrangement.", "rev-vdW-DF2": 1.43, "RPBE": 1.42, "BEEF-vdW": 1.46, "r²SCAN+rVV10": 1.57}, {"member": "C", "note": "The top before the deep state may be too high, as another route couldn't be settled in DFT. Its proposed saddle didn't converge.", "rev-vdW-DF2": 1.55, "RPBE": 1.56, "BEEF-vdW": 1.6, "r²SCAN+rVV10": 1.79}, {"member": "N", "rev-vdW-DF2": 2.48, "RPBE": 2.52, "BEEF-vdW": 2.59, "r²SCAN+rVV10": 2.61}, {"member": "O", "note": "The shallow state isn't the lowest that was found. A structure with one of the film's atoms moved by over 1.5 Å lies 0.15 eV lower, in rev-vdW-DF2 on the structures' mesh, and such structures weren't sought for themselves.", "rev-vdW-DF2": 2.68, "RPBE": 2.68, "BEEF-vdW": 2.72, "r²SCAN+rVV10": 2.67}, {"member": "F", "note": "The shallow state has one of the film's atoms 1.3 Å off its site, so its energy includes that rearrangement. The shallow state isn't the lowest that was found. A structure with one of the film's atoms moved by over 1.5 Å lies 0.36 eV lower, in rev-vdW-DF2 on the structures' mesh, and such structures weren't sought for themselves. The deep state isn't the lowest that was found. A structure with one of the film's atoms moved by over 1.5 Å lies 0.45 eV lower, in rev-vdW-DF2 on the structures' mesh, and such structures weren't sought for themselves. The top before the deep state isn't on PET-MAD's lowest route, which gave none in DFT, so it may be too high. Its highest saddle lay under one of the two states.", "rev-vdW-DF2": 3.21, "RPBE": 3.33, "BEEF-vdW": 3.41, "r²SCAN+rVV10": 3.39}, {"member": "P", "note": "The shallow state has one of the film's atoms 1.3 Å off its site, so its energy includes that rearrangement. The shallow state isn't the lowest that was found. A structure with one of the film's atoms moved by over 1.5 Å lies 2.26 eV lower, in rev-vdW-DF2 on the structures' mesh, and such structures weren't sought for themselves. The deep state isn't the lowest that was found. A structure with one of the film's atoms moved by over 1.5 Å lies 3.29 eV lower, in rev-vdW-DF2 on the structures' mesh, and such structures weren't sought for themselves. The top before the deep state has a minimum on its inner side that lies 0.10 eV under that side's state, so the barrier from there is that much higher. The top before the deep state is mainly a motion of other atoms than the one that goes in, so its prefactors are rough.", "rev-vdW-DF2": 3.59, "RPBE": 3.73, "BEEF-vdW": 3.83, "r²SCAN+rVV10": 3.99}, {"member": "Cl", "note": "The shallow state isn't the lowest that was found. A structure with one of the film's atoms moved by over 1.5 Å lies 2.88 eV lower, in rev-vdW-DF2 on the structures' mesh, and such structures weren't sought for themselves. The deep state isn't the lowest that was found. A structure with one of the film's atoms moved by over 1.5 Å lies 3.63 eV lower, in rev-vdW-DF2 on the structures' mesh, and such structures weren't sought for themselves.", "rev-vdW-DF2": 6.52, "RPBE": 6.66, "BEEF-vdW": 6.89, "r²SCAN+rVV10": 7.03}], "agreement": {"margin": 0.05, "all methods": {"on_each_member's_sign": {"agree": 7, "disagree": 0}, "on_each_pair's_order": {"agree": 21, "disagree": 0}}, "RPBE against rev-vdW-DF2": {"on_each_member's_sign": {"agree": 7, "disagree": 0}, "on_each_pair's_order": {"agree": 21, "disagree": 0}, "mean_difference": 0.0629, "mean_absolute_difference_as_percent_of_the_mean_size": 2.1, "mean_absolute_difference_in_changes_between_members_as_percent_of_their_mean_size": 4.2}, "BEEF-vdW against rev-vdW-DF2": {"on_each_member's_sign": {"agree": 7, "disagree": 0}, "on_each_pair's_order": {"agree": 21, "disagree": 0}, "mean_difference": 0.149, "mean_absolute_difference_as_percent_of_the_mean_size": 4.8, "mean_absolute_difference_in_changes_between_members_as_percent_of_their_mean_size": 7.8}, "r²SCAN+rVV10 against rev-vdW-DF2": {"on_each_member's_sign": {"agree": 7, "disagree": 0}, "on_each_pair's_order": {"agree": 21, "disagree": 0}, "mean_difference": 0.227, "mean_absolute_difference_as_percent_of_the_mean_size": 7.5, "mean_absolute_difference_in_changes_between_members_as_percent_of_their_mean_size": 11.0}}}, {"quantity": "the barrier from the shallow state to the deep state, in eV", "methods_and_checks": ["Plane-wave PAW DFT in VASP 6.6.1, with its usual datasets at 450 eV. rev-vdW-DF2 made the structures, from the proposals of the learned potential PET-MAD. RPBE, BEEF-vdW and r²SCAN+rVV10 are single points on those, with all lengths scaled to each one's own lattice. The face is an ideal one, in a small cell with no other defect, and energies are electronic unless they say otherwise. The shallow zone is the first 2 to 3 Å under the face, and the deep one the next as many. The values are for one atom going under, while any others stay on the face. Our check against measurements, mostly quoted ones, had only lone atoms in pure metals, with no halogen and only two on a lattice site. It added the interstitials' zero-point energies. For the deepest H's energy against the enthalpy of solution in the bulk, in 14 cases (H), rev-vdW-DF2 was off by a mean 0.11 eV (24% of their mean size), and by 21% in the changes between them, which met our mark. The first figure is 42% in RPBE, 52% in BEEF-vdW and 23% in r²SCAN+rVV10. For the face's state against the deepest, beside the enthalpy of segregation, in 15 cases (C, S, Si and H), rev-vdW-DF2 was off by a mean 0.29 eV (23% of their mean size), and by 56% in the changes between them, which missed our mark. The first figure is 25% in RPBE, 25% in BEEF-vdW and 30% in r²SCAN+rVV10. Those on a lattice site were off by 0.70 eV (50%) and 0.75 eV (79%), against measurements that we had marked beforehand as weak. For the barriers against measured ones, most of which are of diffusion in the bulk and were set beside the inner hop's, in 15 cases (C, H, N and O), rev-vdW-DF2 was off by a mean 0.24 eV (18% of their mean size), and by 34% in the changes between them, which missed our mark. The first figure is 17% in RPBE, 19% in BEEF-vdW and 19% in r²SCAN+rVV10."], "members": [{"member": "N", "rev-vdW-DF2": 1.54, "RPBE": 1.52, "BEEF-vdW": 1.54, "r²SCAN+rVV10": 1.68}, {"member": "O", "note": "The shallow state isn't the lowest that was found. A structure with one of the film's atoms moved by over 1.5 Å lies 0.15 eV lower, in rev-vdW-DF2 on the structures' mesh, and such structures weren't sought for themselves.", "rev-vdW-DF2": 1.06, "RPBE": 1.0, "BEEF-vdW": 1.07, "r²SCAN+rVV10": 1.17}, {"member": "F", "note": "The shallow state has one of the film's atoms 1.3 Å off its site, so its energy includes that rearrangement. The shallow state isn't the lowest that was found. A structure with one of the film's atoms moved by over 1.5 Å lies 0.36 eV lower, in rev-vdW-DF2 on the structures' mesh, and such structures weren't sought for themselves. The deep state isn't the lowest that was found. A structure with one of the film's atoms moved by over 1.5 Å lies 0.45 eV lower, in rev-vdW-DF2 on the structures' mesh, and such structures weren't sought for themselves. The top before the deep state isn't on PET-MAD's lowest route, which gave none in DFT, so it may be too high. Its highest saddle lay under one of the two states.", "rev-vdW-DF2": 1.07, "RPBE": 1.02, "BEEF-vdW": 1.08, "r²SCAN+rVV10": 1.09}, {"member": "S", "note": "The shallow state has one of the film's atoms 1.2 Å off its site, so its energy includes that rearrangement. The shallow state isn't the lowest that was found. A structure with one of the film's atoms moved by over 1.5 Å lies 2.64 eV lower, in rev-vdW-DF2 on the structures' mesh, and such structures weren't sought for themselves. The deep state isn't the lowest that was found. A structure with one of the film's atoms moved by over 1.5 Å lies 3.66 eV lower, in rev-vdW-DF2 on the structures' mesh, and such structures weren't sought for themselves.", "rev-vdW-DF2": 2.84, "RPBE": 2.76, "BEEF-vdW": 2.84, "r²SCAN+rVV10": 3.14}], "agreement": {"margin": 0.05, "all methods": {"on_each_member's_sign": {"agree": 4, "disagree": 0}, "on_each_pair's_order": {"agree": 5, "disagree": 0, "too_close_to_tell": 1}}, "RPBE against rev-vdW-DF2": {"on_each_member's_sign": {"agree": 4, "disagree": 0}, "on_each_pair's_order": {"agree": 5, "disagree": 0, "too_close_to_tell": 1}, "mean_difference": -0.0525, "mean_absolute_difference_as_percent_of_the_mean_size": 3.2, "mean_absolute_difference_in_changes_between_members_as_percent_of_their_mean_size": 3.3}, "BEEF-vdW against rev-vdW-DF2": {"on_each_member's_sign": {"agree": 4, "disagree": 0}, "on_each_pair's_order": {"agree": 5, "disagree": 0, "too_close_to_tell": 1}, "mean_difference": 0.005, "mean_absolute_difference_as_percent_of_the_mean_size": 0.3, "mean_absolute_difference_in_changes_between_members_as_percent_of_their_mean_size": 0.7}, "r²SCAN+rVV10 against rev-vdW-DF2": {"on_each_member's_sign": {"agree": 4, "disagree": 0}, "on_each_pair's_order": {"agree": 5, "disagree": 0, "too_close_to_tell": 1}, "mean_difference": 0.143, "mean_absolute_difference_as_percent_of_the_mean_size": 8.8, "mean_absolute_difference_in_changes_between_members_as_percent_of_their_mean_size": 15.0}}}]}